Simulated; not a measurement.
{"formula": "AlCrAsO6", "space_group": "P-31c", "property": "orbital make-up of the electronic states", "method": {"name": "r²SCAN+U (U = 1 eV on Cr), with Löwdin's projections of the states", "program": "our DFT code", "known_error": "In our tests on eleven compounds of Cr to Ni, VASP's U, which acts on other orbitals than our DFT code's, gave the d states 1 to 9 points more of the valence edge, in one made the lowest empty state another band's, and moved the d states' centre up by up to 0.4 eV and the anion's p down by up to 0.6 in the five where those were compared, while another choice of orbitals often changes a share by 10 to 60% of itself."}, "notes": ["Our DFT code projects the states on free atoms' orbitals, made orthogonal by Löwdin's method, and our own script averages over energy, so counts and shares are approximate.", "A shell's centre is the mean energy of the middle 80% of its filled states, over all its element's atoms, and its marks are the means around their 10% and 90% points. Its count includes its share of the bonds, so a formally empty shell has one too.", "What a shell has below the lowest energy that is counted, as in the 2s bands of N, O and F, is left out, so its count can be short.", "Energies are from the Fermi level, and states are counted down to −12 eV, or −17 for As 4s. A shell may have gaps between its marks, so its centre is a mean and needn't be a level. Weight in a distant band can pull a mark far out, and the centre too.", "The U lowers the filled states of the shell that it acts on and raises the empty ones, so these figures depend on its size.", "Densities of states are of both spins, and are converged to about 5%, except beside narrow peaks and in dips. Those at the Fermi level are averaged over about 0.1 eV, so beside a steep edge they take in its tail.", "The rest of the states lies in shells that aren't named, such as most elements' outer s, or in no orbital, as between the atoms. Most metals' empty p shells aren't projected on, so their neighbours' counts and shares take in part of that weight.", "The remaining notes are on the crystal's structure and ground state.", "r²SCAN+U can choose the wrong magnetic order, or give one to a crystal that really has none."], "caution": "The crystal's structure or ground state is in some doubt; see the notes after the results.", "structure": {"cell": {"a": 4.753, "c": 8.381}, "sites": [["Al", "2c", "1/3", "2/3", 0.25], ["Cr", "2b", 0, 0, 0], ["As", "2d", "2/3", "1/3", 0.25], ["O", "12i", 0.0081, 0.3466, 0.6314]], "relaxed_in": "r²SCAN+U (U = 1 eV on Cr)", "starting_structure": "a calculated one from the Alexandria database"}, "values": {"filled_shells": {"Al 3p": {"electrons_per_atom": 0.6, "centre_eV": -4.63, "lower_mark_eV": -6.8, "upper_mark_eV": -2.2}, "Cr 3d": {"electrons_per_atom": 4.0, "centre_eV": -2.82, "lower_mark_eV": -6.0, "upper_mark_eV": -0.6}, "As 4s": {"electrons_per_atom": 0.7, "centre_eV": -10.04, "lower_mark_eV": -10.3, "upper_mark_eV": -7.9}, "As 4p": {"electrons_per_atom": 1.1, "centre_eV": -6.21, "lower_mark_eV": -7.1, "upper_mark_eV": -3.7}, "O 2p": {"electrons_per_atom": 5.0, "centre_eV": -3.52, "lower_mark_eV": -6.8, "upper_mark_eV": -1.1}}, "states_at_the_fermi_level_per_eV_per_atom": 0.22, "mean_states_per_eV_per_atom_in_ranges_from_the_fermi_level": {"−1.5 to 0 eV": 0.45, "−0.3 to 0 eV": 0.25, "0 to 0.3 eV": 0.22, "0 to 1.5 eV": 0.074}, "shares_at_the_fermi_level_percent": {"O 2p": 73, "Cr 3d": 24, "the rest": 2}, "states_at_the_fermi_level_per_eV_per_atom_of_its_element": {"Al 3p": 0.009, "Cr 3d": 0.48, "As 4s": 0.002, "As 4p": 0.005, "O 2p": 0.24}}, "ground_state": {"method": "r²SCAN+U", "program": "our DFT code", "energy_above_hull_meV_per_atom": 98, "magnetic_order": "ferromagnetic"}, "notes_on_the_results": {"notes": ["Within 1.5 eV of the Fermi level the density of states, per eV and atom and averaged over about 0.1 eV, is highest (0.72) at −1.25 eV. Within 1.5 eV of the Fermi level it is lowest (0.000) at the upper end of that range.", "The remaining notes are on the crystal's structure and ground state.", "The Cr ions lie on a symmetry axis and, by a rough count from the net moment, may have their d level partly filled, and no run started from a Jahn–Teller distortion that alternates from ion to ion. So r²SCAN+U could have missed a gap that needs such a distortion, or an order of the orbitals or charges.", "The electrons with a U may settle in several states, and this is the lowest that a search found in this cell.", "The crystal comes out as a metal with its U, which suits insulators: a U favours moments, and an order of charges or orbitals that would open a gap can be missed."]}, "run_times": {"this_property": ["Our DFT code, r²SCAN+U single point with density of states (18 atoms, 405 k-points, 2,048-point k-mesh for the density of states, spin-polarised): 41 s on 16 vCPUs (AMD EPYC)."]}}